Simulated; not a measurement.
{"formula": "Ca3Fe2Cu2As4", "space_group": "P2/c", "property": "band gap", "method": {"name": "HSE06, without phonons or spin–orbit coupling", "program": "dft", "known_error": "In our tests HSE06 closed several narrow gaps, of up to 0.3 eV, and an optical one of 0.75 eV. A zero can also be false where the real crystal has a lower symmetry."}, "notes": ["The run keeps the crystal's symmetry, so it could miss a gap that needs orbitals or charges to order.", "The remaining notes are on the crystal's structure and ground state.", "r²SCAN puts the magnetic metals Cr, Fe and Co too low in energy beside many of their compounds, so one that has been made can seem unstable, most of all where that element is among its competing phases.", "r²SCAN can give a metal moments that are too large, or that the real one lacks, and can choose the wrong order."], "structure": {"cell": {"a": 15.048, "b": 4.094, "c": 7.075, "beta": 90.72}, "sites": [["Ca", "2e", 0, 0.2502, 0.25], ["Ca", "4g", 0.2701, 0.2403, 0.2571], ["Fe", "4g", 0.4497, 0.2286, 0.593], ["Cu", "4g", 0.1363, 0.2512, 0.9204], ["As", "4g", 0.1333, 0.2496, 0.5868], ["As", "4g", 0.3899, 0.2713, 0.9281]], "relaxed_in": "r²SCAN", "starting_structure": "a calculated one from the Alexandria database"}, "values": {"band_gap_eV": 0.0}, "ground_state": {"method": "r²SCAN", "program": "dft", "energy_above_hull_meV_per_atom": 8, "band_gap_eV": 0.0, "magnetic_order": "antiferromagnetic"}, "notes_on_the_results": {"notes": ["The remaining notes are on the crystal's structure and ground state.", "The crystal's relaxation began in space group P-3m1 with 11 atoms in the primitive cell, and didn't keep that symmetry."]}, "run_times": {"this_property": ["HSE06 single point with band energies (44 atoms, 9 k-points, bands at 3 k-points, spin-polarised): 3.6 min on 32 vCPUs (Intel Xeon).", "HSE06 single point (44 atoms, 9 k-points, spin-polarised): 2.0 min on 32 vCPUs (AMD EPYC).", "Together these used 3.0 vCPU-hours."]}}